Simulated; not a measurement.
{"formula": "La6As3P2O", "space_group": "C2/m", "property": "relaxed structure and formation energy", "method": {"name": "r²SCAN+rVV10", "program": "dft"}, "notes": ["A learned potential took the relaxation's first steps, and DFT finished it. No distortion of lower symmetry was looked for, except any that an order of spins or orbitals brings, so the crystal may be unstable against one.", "The hull is built from a list of measured and predicted phases of these elements, in the same method. Most of those were relaxed by a learned potential and then loosely by DFT, which in a few left the potential's cell as it was.", "The states at the Fermi level are averaged over about 0.1 eV.", "A label such as La1 counts that element's sites, in the structure's order.", "Our list of phases has no other structure of this formula, so none was compared."], "structure": {"cell": {"a": 18.372, "b": 4.238, "c": 8.455, "beta": 103.48}, "sites": [["La", "4i", 0.1571, 0, 0.5818], ["La", "4i", 0.1684, 0, 0.0821], ["La", "4i", 0.4997, 0, 0.7348], ["As", "2a", 0, 0, 0], ["As", "4i", 0.3318, 0, 0.6632], ["P", "4i", 0.3369, 0, 0.1711], ["O", "2c", 0, 0, 0.5]], "relaxed_in": "r²SCAN+rVV10", "before_relaxation": {"source": "a calculated one from the Alexandria database", "space_group": "C2/m", "cell": {"a": 18.399, "b": 4.251, "c": 8.484, "beta": 103.45}, "sites": [["La", "4i", 0.1566, 0, 0.5821], ["La", "4i", 0.1687, 0, 0.0815], ["La", "4i", 0.4997, 0, 0.7361], ["As", "2a", 0, 0, 0], ["As", "4i", 0.3316, 0, 0.6632], ["P", "4i", 0.3369, 0, 0.171], ["O", "2c", 0, 0, 0.5]]}}, "values": {"formation_energy_eV_per_atom": -1.963, "energy_above_hull_meV_per_atom": 84, "cohesive_energy_eV_per_atom": 5.67, "band_gap_eV": 0.0, "states_at_fermi_level_per_eV_per_atom": 0.2, "unenhanced_sommerfeld_coefficient_mJ_per_K2_per_mol_of_atoms": 0.48, "density_g_per_cm3": 5.89, "volume_Å3_per_atom": 26.68, "magnetic_order": "none", "dimensions_of_bonding": 3, "is_polar": false, "nearest_neighbours_Å": {"La–O": 2.81, "La–P": 2.92, "La–As": 3.0}, "neighbours": {"La1": "1 O at 2.81 Å, 2 P at 2.96 Å and 3 As (2 at 3.00 and 1 at 3.12 Å) [LaOP₂As₃ octahedron, angles 85 to 94°]", "La2": "3 P (2 at 3.00 and 1 at 3.01 Å) and 3 As (1 at 3.01 and 2 at 3.02 Å) [LaP₃As₃ octahedron]", "La3": "2 O at 2.90 Å, 1 P at 2.92 Å and 3 As (1 at 3.00 and 2 at 3.08 Å) [LaO₂PAs₃ octahedron, angles 87 to 94°]", "As1": "6 La (2 at 3.01 and 4 at 3.08 Å)", "As2": "6 La (3 at 3.00, 2 at 3.02 and 1 at 3.12 Å)", "P": "6 La at 2.92 to 3.01 Å", "O": "6 La (2 at 2.81 and 4 at 2.90 Å)"}, "shortest_distances_of_other_pairs_Å": {"La–La": 3.97}, "lowest_mixture_of_other_formulas": [{"formula": "LaAs", "space_group": "Fm-3m", "share_of_atoms": 0.444, "formation_energy_eV_per_atom": -1.834, "structure_is_from": "the Materials Project"}, {"formula": "La7AsP5", "space_group": "Cmcm", "share_of_atoms": 0.361, "formation_energy_eV_per_atom": -1.694, "structure_is_from": "Alexandria"}, {"formula": "La2O3", "space_group": "P-3m1", "share_of_atoms": 0.139, "formation_energy_eV_per_atom": -3.738, "structure_is_from": "the Materials Project"}, {"formula": "LaP", "space_group": "Fm-3m", "share_of_atoms": 0.056, "formation_energy_eV_per_atom": -1.819, "structure_is_from": "the Materials Project"}], "energy_above_that_mixture_meV_per_atom": 84}, "notes_on_the_results": {"notes": ["Through its 3 As, 2 P and 1 O, La1 shares edges with 12 La, and corners with 6 La (La–O/P/As–La 176 to 180°). Through its 3 As and 3 P, La2 shares edges with 12 La, and corners with 6 La (La–P/As–La 176 to 180°). Through its 3 As, 1 P and 2 O, La3 shares edges with 12 La, and corners with 6 La (La–O/P/As–La 179 to 180°).", "The formation energy is relative to double hcp La, grey As, black P (measured enthalpies usually start from red P or else from white P, which lies higher) and O₂ molecules.", "No lower state came from starting with parallel spins."], "on_the_method": {"known_error": "On compounds with a large volume per atom in our tests, it missed measured formation enthalpies by 0.06 eV per atom and volumes by 1.7% on average. Its competing phases and elements may have used any of our builds. Put on one zero, their energies agreed within 0.13 meV per atom in nine of ten, but about one magnetic run in fifty ended in another state."}}, "run_times": {"relaxation_and_ground_state": ["The learned potential PET-MAD, first guess at the structure, which DFT may not use (12 atoms): 9 s on 4 vCPUs (AMD EPYC).", "r²SCAN+rVV10 single point (12 atoms, 36 k-points, spin-polarised): 15 s on 4 vCPUs (AMD EPYC).", "r²SCAN+rVV10 single point, 4 runs (12 atoms): from 7 s (120 k-points, light settings) to 21 s (288 k-points) on 16 vCPUs (Intel Xeon), summing to 63 s.", "r²SCAN+rVV10 relaxation (12 atoms, 144 k-points, 6 steps): 28 s on 16 vCPUs (Intel Xeon).", "r²SCAN+rVV10 single point with band energies (12 atoms, 160 k-points, bands at 225 k-points): 30 s on 16 vCPUs (Intel Xeon).", "Together these used 34 vCPU-minutes."]}}